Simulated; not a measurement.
{"formula": "CrWO4", "space_group": "Cmmm", "property": "phonon spectrum", "method": {"name": "harmonic phonons by finite displacements in r²SCAN+U", "program": "The DFT code for the forces and phonopy 4.13 for the interpolation, with our own scripts for the force constants and sums", "known_error": "In our tests of r²SCAN on magnetic insulators, mostly with a U, the highest optical frequency at Γ, without any longitudinal shift, was typically 1% from the measured one and at worst 35% (17 crystals), and the entropy, which lacks the spins' part, up to 22% too low (4)."}, "notes": ["The force constants are from frozen waves at 8 distinct wavevectors, on a superlattice that is at least 11 Å across.", "The LO–TO splitting is from Born charges and ε∞ found by perturbation theory with PBEsol+U, on the crystal as relaxed in PBEsol+U, with a U of 2.8 eV on Cr and 6.2 eV on W, so the longitudinal modes and the highest frequency are less sure than the rest.", "The sums over the modes are given whether or not the crystal survives to each temperature, and leave out anharmonicity, thermal expansion and the spins' part.", "An instability between the calculated wavevectors could be missed, as could a weak one to a uniform strain.", "The Debye temperature is that of a Debye spectrum with the same mean frequency, and can lie far from the usual one, which rests on the sound waves.", "The dispersion's lines are in the reciprocal axes of the conventional cell, and run from Γ up to the wave that doubles the primitive cell. A point with * is interpolated, which is least sure for the lowest branches, and can make a real mode imaginary. At ζ = 0 the longitudinal modes have their shift for that direction.", "Wavevectors q are in the reciprocal axes of the conventional cell.", "The values leave out spin–orbit coupling.", "The remaining notes are on the crystal's structure and ground state.", "The gap in r²SCAN+U may be too narrow, but a U on Mo or W can also open a gap in a crystal that is really a metal.", "The magnetic orders were compared without spin–orbit coupling, which is strong on W, and can change which is lowest.", "r²SCAN+U can choose the wrong magnetic order, or give one to a crystal that really has none."], "caution": "The crystal's structure or ground state is in some doubt; see the notes after the results.", "structure": {"cell": {"a": 6.367, "b": 6.48, "c": 3.109}, "sites": [["Cr", "2a", 0, 0, 0], ["W", "2c", 0.5, 0, 0.5], ["O", "4h", 0.1997, 0, 0.5], ["O", "4i", 0, 0.305, 0]], "relaxed_in": "r²SCAN+U (U = 1 eV on Cr and 3 eV on W)", "starting_structure": "a calculated one from the Materials Project"}, "values": {"has_imaginary_modes": false, "highest_frequency_cm-1": 838, "optical_frequencies_at_gamma_cm-1": [124, 167, 272, 288, 352, 385, 387, 417, 458, 548, 551, 582, 592, 675, 822], "frequencies_at_zone_boundary_cm-1": {"q = (1, 0, 0)": [63, 85, 96, 184, 252, 258, 282, 329, 371, 419, 438, 460, 535, 547, 591, 601, 739, 838], "q = (1/2, 1/2, 0)": [66, 145, 170, 196, 203, 270, 297, 351, 372, 379, 435, 455, 530, 600, 611, 644, 790, 806], "q = (1, 0, 1/2)": [119, 174, 178, 242, 282, 297, 311, 316, 329, 392, 455, 494, 524, 565, 575, 605, 697, 794], "q = (1/2, 1/2, 1/2)": [122, 136, 209, 245, 297, 303, 313, 328, 362, 375, 412, 517, 519, 578, 631, 647, 664, 760], "q = (0, 0, 1/2)": [122, 160, 256, 295, 296, 303, 307, 309, 339, 369, 471, 483, 498, 577, 602, 629, 695, 779]}, "dispersion_cm-1": {"(ζ, 0, 0)": {"ζ = 0": [0, 0, 0, 124, 167, 288, 343, 378, 385, 387, 417, 458, 551, 582, 592, 675, 783, 822], "ζ = 1/4*": [51, 53, 105, 154, 177, 294, 324, 373, 376, 382, 424, 450, 557, 582, 593, 672, 796, 815], "ζ = 1/2*": [73, 84, 165, 197, 206, 282, 302, 345, 363, 397, 435, 442, 560, 585, 596, 650, 783, 822], "ζ = 3/4*": [71, 96, 136, 196, 237, 261, 298, 325, 368, 414, 439, 449, 553, 582, 589, 599, 750, 835], "ζ = 1": [63, 85, 96, 184, 252, 258, 282, 329, 371, 419, 438, 460, 535, 547, 591, 601, 739, 838]}, "(0, ζ, 0)": {"ζ = 0": [0, 0, 0, 124, 167, 272, 289, 352, 387, 417, 418, 458, 548, 551, 582, 675, 722, 822], "ζ = 1/4*": [35, 36, 87, 124, 181, 272, 281, 348, 394, 418, 419, 459, 534, 544, 594, 667, 726, 828], "ζ = 1/2*": [44, 62, 145, 152, 211, 234, 297, 337, 400, 420, 426, 461, 519, 538, 604, 643, 734, 836], "ζ = 3/4*": [54, 79, 133, 173, 238, 241, 294, 330, 384, 419, 434, 461, 530, 535, 601, 614, 739, 838], "ζ = 1": [63, 85, 96, 184, 252, 258, 282, 329, 371, 419, 438, 460, 535, 547, 591, 601, 739, 838]}, "(0, 0, ζ)": {"ζ = 0": [0, 0, 0, 167, 179, 272, 288, 352, 385, 417, 458, 486, 548, 582, 592, 675, 695, 822], "ζ = 1/8*": [54, 55, 104, 184, 211, 280, 282, 339, 379, 411, 450, 491, 557, 557, 601, 668, 693, 820], "ζ = 1/4*": [101, 102, 195, 226, 272, 280, 294, 309, 362, 394, 445, 499, 521, 571, 603, 663, 679, 812], "ζ = 3/8*": [123, 140, 266, 274, 274, 275, 302, 335, 344, 366, 459, 493, 499, 577, 602, 644, 684, 794], "ζ = 1/2": [122, 160, 256, 295, 296, 303, 307, 309, 339, 369, 471, 483, 498, 577, 602, 629, 695, 779]}}, "density_of_states": {"bin_width_cm-1": 50, "percent_of_modes": [0, 2, 9, 4, 8, 10, 12, 9, 6, 5, 7, 8, 6, 4, 3, 4, 3]}, "mean_frequency_cm-1": 407, "mean_frequency_by_element_cm-1": {"Cr": 312, "W": 186, "O": 486}, "debye_temperature_of_the_mean_frequency_K": 781, "widest_gap_cm-1": 0, "zero_point_energy_meV_per_atom": 75.7, "vibrational_free_energy_meV_per_atom": {"50 K": 76, "100 K": 75, "200 K": 68, "298 K": 55, "600 K": -19, "1000 K": -171}, "vibrational_entropy_J_per_K_mol_atoms": {"50 K": 0.6, "100 K": 3.0, "200 K": 9.6, "298 K": 15.9, "600 K": 30.4, "1000 K": 42.4}, "isochoric_heat_capacity_J_per_K_mol_atoms": {"50 K": 1.7, "100 K": 5.8, "200 K": 13.5, "298 K": 17.9, "600 K": 22.7, "1000 K": 24.1}, "isochoric_specific_heat_at_298_K_J_per_g_K": 0.359, "mean_on_site_force_constant_N_per_m": {"Cr": 334, "W": 524, "O": 253}, "rms_displacement_along_one_axis_at_298_K_Å": {"Cr": 0.052, "W": 0.05, "O": 0.067}, "rms_displacement_along_one_axis_at_0_K_Å": {"Cr": 0.035, "W": 0.025, "O": 0.051}, "rms_displacement_by_axis_at_298_K_Å": {"Cr": {"a": 0.054, "b": 0.052, "c": 0.051}, "W": {"a": 0.048, "b": 0.052, "c": 0.05}, "O": {"a": 0.069, "b": 0.069, "c": 0.062}}}, "ground_state": {"method": "r²SCAN+U", "program": "dft", "energy_above_hull_meV_per_atom": 0, "magnetic_order": "ferromagnetic"}, "notes_on_the_results": {"notes": ["The optical frequencies at Γ are without the shift of the longitudinal modes, which takes none above the highest.", "The zone's boundary is listed only where a wave doubles the cell. The softest mode there has 93% of its kinetic energy on W, and moves the atoms mostly along c. W moves furthest.", "The spectrum has no gap wider than 6 cm⁻¹.", "The forces are those of its calculated ferromagnetic order at 0 K.", "The remaining notes are on the crystal's structure and ground state.", "The gap depends on the magnetic order: on the k-points of the final runs in r²SCAN+U, an order with opposed spins at +12.1 meV per Cr or W atom has a gap about 0.5 eV wider than the given order's.", "A U works against bonds between atoms of Mo or W, and favours moments in their place. In this crystal, atoms of Mo or W have moments, and their polyhedra share edges or faces. Not all such neighbours really bond. But if these do, their moments, their couplings and the gap may be false, and a form with shorter bonds may be more stable. An oxide may also seem much more stable than it is: of 36 with such moments, the U lowered the energy above the hull in 28, and by over 100 meV per atom in 11."]}, "run_times": {"this_property": ["r²SCAN+U single point (6 atoms, 1,024 k-points, spin-polarised): 28 s on 4 vCPUs (AMD EPYC).", "r²SCAN+U single point, 24 runs (spin-polarised): from 21 s (6 atoms, 1,024 k-points) to 1.7 min (12 atoms, 512 k-points) on 16 vCPUs (AMD EPYC), summing to 16 min.", "r²SCAN+U single point, 19 runs (spin-polarised): from 37 s (12 atoms, 512 k-points) to 1.9 min (24 atoms, 256 k-points) on 16 vCPUs (AMD EPYC), summing to 25 min.", "PBEsol+U single point, 6 runs (6 atoms, spin-polarised): from 4 s (72 k-points, light settings) to 10 s (576 k-points) on 4 vCPUs (AMD EPYC), summing to 39 s.", "PBEsol+U search for the lowest filling of the orbitals, 2 runs (6 atoms, 54 k-points, spin-polarised, light settings): 3 to 15 s each on 4 vCPUs (AMD EPYC).", "PBEsol+U relaxation (6 atoms, 300 k-points, spin-polarised, 5 steps): 13 s on 4 vCPUs (AMD EPYC).", "PBEsol+U single point with band energies, 2 runs (6 atoms, 576 k-points, spin-polarised): 11 s (bands at 8 k-points) and 12 s (bands at 283 k-points) on 4 vCPUs (AMD EPYC).", "PBEsol+U DFPT permittivity and Born charges with their ground state (6 atoms, 350 k-points, 1,400-point k-mesh for the field's response in a reduced basis, 2,592-point k-mesh for the sum of the electric susceptibility, spin-polarised): 2.0 min on 16 vCPUs (AMD EPYC).", "phonopy, phonon spectrum and thermal properties from given force constants (6 atoms): 2 s on 4 vCPUs (AMD EPYC).", "phonopy, phonon density of states from given force constants (6 atoms): 2 s on 4 vCPUs (AMD EPYC).", "phonopy, phonon dispersion from given force constants (6 atoms): 2 s on 4 vCPUs (AMD EPYC).", "Together these used 12 vCPU-hours."]}}